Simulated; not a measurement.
{"formula": "RbAl2Br8", "space_group": "C2/m", "property": "relaxed structure and formation energy", "method": {"name": "r²SCAN+rVV10", "program": "dft", "known_error": "On compounds with a large volume per atom in our tests, it missed measured formation enthalpies by 0.06 eV per atom and volumes by 1.7% on average. Its competing phases and elements may have used any of our builds. Put on one zero, their energies agreed within 0.13 meV per atom in nine of ten, but about one magnetic run in fifty ended in another state."}, "notes": ["The hull is built from a list of measured and predicted phases of these elements, in the same method. Most of those were relaxed by a learned potential and then loosely by DFT, which in a few left the potential's cell as it was.", "The states at the Fermi level are averaged over about 0.1 eV.", "A label such as Br1 counts that element's sites, in the structure's order.", "The formation energy is relative to bcc Rb, fcc Al and solid Br₂.", "Our list of phases has no other structure of this formula, so none was compared."], "caution": "Some of these results are doubtful; see the notes after them.", "structure": {"cell": {"a": 13.736, "b": 6.607, "c": 8.835, "beta": 111.85}, "sites": [["Rb", "2a", 0, 0, 0], ["Al", "4i", 0.204, 0, 0.6718], ["Br", "4i", 0.1828, 0, 0.4029], ["Br", "4i", 0.377, 0, 0.8417], ["Br", "8j", 0.1096, 0.2566, 0.7373]], "relaxed_in": "r²SCAN+rVV10", "before_relaxation": {"source": "a calculated one from the Alexandria database", "space_group": "C2/m", "cell": {"a": 15.873, "b": 8.907, "c": 7.54, "beta": 109.13}, "sites": [["Rb", "2a", 0, 0, 0], ["Al", "4i", 0.1787, 0, 0.6698], ["Br", "4i", 0.1994, 0, 0.3812], ["Br", "4i", 0.3131, 0, 0.9142], ["Br", "8j", 0.098, 0.2112, 0.707]]}}, "values": {"formation_energy_eV_per_atom": -1.236, "energy_above_hull_meV_per_atom": 82, "cohesive_energy_eV_per_atom": 3.07, "band_gap_eV": 0.0, "states_at_fermi_level_per_eV_per_atom": 0.29, "unenhanced_sommerfeld_coefficient_mJ_per_K2_per_mol_of_atoms": 0.69, "density_g_per_cm3": 3.47, "volume_Å3_per_atom": 33.83, "magnetic_order": "none", "kind_of_order_is_decided_in_this_method": false, "list_of_orders": [{"order": "spins opposed in all of the Br3–Br3 pairs at 4.15 Å, all at 4.81 Å and none at 6.40 Å (0.2 μB on Br)", "energy_meV_per_magnetic_atom": -6.7}, {"order": "spins opposed in none of the Br3–Br3 pairs at 4.15 Å, all at 4.81 Å and all at 6.40 Å (0.2 μB on Br)", "energy_meV_per_magnetic_atom": -6.7}, {"order": "spins opposed in all of the Br3–Br3 pairs at 4.15 Å, none at 4.81 Å and all at 6.40 Å (0.2 μB on Br)", "energy_meV_per_magnetic_atom": -6.7}, {"order": "parallel spins (0.2 μB on Br)", "energy_meV_per_magnetic_atom": -6.7}, {"order": "no moments", "energy_meV_per_magnetic_atom": 0}], "dimensions_of_bonding": 3, "is_polar": false, "nearest_neighbours_Å": {"Al–Br": 2.28, "Rb–Br": 3.51}, "neighbours": {"Rb": "10 Br (2 at 3.51, 4 at 3.62 and 4 at 3.74 Å)", "Al": "4 Br (1 at 2.28, 1 at 2.29 and 2 at 2.34 Å) [AlBr₄ tetrahedron, angles 93 to 113°]", "Br1": "1 Al at 2.28 Å and 1 Rb at 3.51 Å", "Br2": "1 Al at 2.29 Å and 2 Rb at 3.74 Å", "Br3": "1 Al at 2.34 Å and 1 Rb at 3.62 Å"}, "lowest_mixture_of_other_formulas": [{"formula": "RbAlBr4", "space_group": "P2/c", "share_of_atoms": 0.545, "formation_energy_eV_per_atom": -1.587, "structure_is_by_analogy": true}, {"formula": "AlBr3", "space_group": "C2/m", "share_of_atoms": 0.364, "formation_energy_eV_per_atom": -1.246, "structure_is_by_analogy": true}, {"formula": "Br2", "share_of_atoms": 0.091}], "energy_above_that_mixture_meV_per_atom": 82}, "notes_on_the_results": {"notes": ["DFT reaches this structure both by itself and after a learned potential has taken the relaxation's first steps. No distortion of lower symmetry was looked for, except any that an order of spins or orbitals brings, so the crystal may be unstable against one.", "The crystal's relaxation moved far from the starting structure.", "The crystal's strongest bonds, judged by their lengths, formed chains before its relaxation, and now form a three-dimensional network. A bond that joins them, Rb–Br, has shortened from 5.27 to 3.74 Å.", "The AlBr₃ in the mixture lies 26 meV per atom below a measured form, which is in space group P2_1/c (COD 1557154).", "The magnetic order is undecided, since the lowest states are too close to rank with confidence. One of them has a net moment of 0.9 μB per formula unit, and the values are for another.", "This is the lowest state found from 19 collinear starts. The list's distances and energies, per magnetic atom, are from rougher runs with fewer k-points, on the structure relaxed from parallel spins. With the two compared states relaxed and with the full k-points, this state lies 1.4 meV per magnetic atom below parallel spins. The list leaves out further states, from −6.6 up. The atoms that count as magnetic here are half of the Br.", "Its Fermi level lies about 0.2 eV below a gap of about 4.4 eV, with 1 hole between them for every 11 atoms.", "In our runs, under 1% of the halogen-rich crystals that began from a measured structure were metals without moments. So the real crystal may distort, split its valences or take moments, and have a gap, though HSE06 seldom opened one in such a metal's own structure."]}, "run_times": {"relaxation_and_ground_state": ["The learned potential PET-MAD, first guess at the structure, which DFT may not use (11 atoms): 24 s on 4 vCPUs (AMD EPYC).", "r²SCAN+rVV10 single point, 5 runs (11 atoms): from 14 s (72 k-points, light settings) to 29 s (30 k-points, spin-polarised) on 4 vCPUs (Intel Xeon), summing to 98 s.", "r²SCAN+rVV10 single point, 44 runs: from 5 s (11 atoms, 72 k-points, spin-polarised, light settings) to 39 s (11 atoms, 240 k-points, spin-polarised) on 16 vCPUs, summing to 11 min.", "r²SCAN+rVV10 relaxation, 13 runs (11 atoms): from 9 s (108 k-points, 8 steps) to 83 s (100 k-points, spin-polarised, 7 steps) on 16 vCPUs, summing to 7.3 min.", "r²SCAN+rVV10 single point, 2 runs (11 atoms, 240 k-points, spin-polarised): 55 s to 2.0 min each on 16 vCPUs.", "r²SCAN+rVV10 relaxation, 2 runs (11 atoms, 240 k-points, spin-polarised, 7 steps): 4.6 to 6.7 min each on 32 vCPUs (Intel Xeon).", "r²SCAN+rVV10 single point with band energies (11 atoms, 135 k-points, bands at 185 k-points): 16 s on 16 vCPUs (Intel Xeon).", "Together these used 12 vCPU-hours."]}}